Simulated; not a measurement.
{"formula": "CaBe(PO4)F", "space_group": "P2_1/c", "property": "Bader charges", "method": {"name": "r²SCAN, with Bader's analysis of the density", "program": "our DFT code", "known_error": "In our tests on over 100 crystals, our DFT code's and VASP's mean charges of an element differed by 0.01 e in the median, and by about 0.3 e at most, in perchlorates, where our DFT code's match a calculation with all the electrons."}, "notes": ["Sites are numbered by element in the order of the structure's list, and are given only where an element's atoms differ by 0.05 e or more.", "A Bader charge is not an oxidation state: in a salt it's usually smaller, and in an alloy it also counts how the atoms share the space.", "Our own script averages the atoms' charges, and gives any maximum of the density on a bond between two like atoms of a non-metal or metalloid to those atoms.", "The remaining notes are on the crystal's structure and ground state.", "The gap in r²SCAN is typically 20 to 30% too narrow, by our tests."], "structure": {"cell": {"a": 4.741, "b": 7.668, "c": 9.728, "beta": 91.18}, "sites": [["Ca", "4e", 0.0041, 0.1113, 0.1704], ["Be", "4e", 0.4552, 0.0864, 0.6618], ["P", "4e", 0.4757, 0.7293, 0.5813], ["O", "4e", 0.2464, 0.601, 0.5395], ["O", "4e", 0.3179, 0.1546, 0.8067], ["O", "4e", 0.3394, 0.6079, 0.1464], ["O", "4e", 0.348, 0.2178, 0.5434], ["F", "4e", 0.2158, 0.5937, 0.8255]], "relaxed_in": "r²SCAN", "starting_structure": "a calculated one from the Materials Project"}, "values": {"mean_charges_e": {"Ca": 1.69, "Be": 1.77, "P": 3.9, "O": -1.62, "F": -0.89}, "charges_of_unlike_sites_e": {"O1": -1.57, "O2": -1.63, "O3": -1.63, "O4": -1.63}, "mean_basin_volumes_Å3": {"Ca": 11.8, "Be": 1.3, "P": 2.6, "O": 14.6, "F": 14.0}}, "ground_state": {"method": "r²SCAN", "program": "our DFT code", "energy_above_hull_meV_per_atom": 0, "magnetic_order": "none"}, "run_times": {"this_property": ["Our DFT code, r²SCAN single point with Bader charges (32 atoms, 108 k-points): 29 s on 16 vCPUs (AMD EPYC)."]}}